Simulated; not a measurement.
{"formula": "Zr2Pt9Ag", "space_group": "P4/mmm", "property": "orbital make-up of the electronic states", "method": {"name": "r²SCAN, with Löwdin's projections of the states", "program": "our DFT code", "known_error": "In our tests on 61 crystals, our DFT code and VASP agreed within 0.05 eV on a centre and 1 point on a share nine times in ten, but another choice of orbitals often changes a share by 10 to 60% of itself, and typically moves a centre by 0.1 eV, or by 0.3 for an early metal's d and 0.7 for a metal's p."}, "notes": ["Our DFT code projects the states on free atoms' orbitals, made orthogonal by Löwdin's method, and our own script averages over energy, so counts and shares are approximate.", "A shell's centre is the mean energy of the middle 80% of its filled states, over all its element's atoms, and its marks are the means around their 10% and 90% points. Its count includes its share of the bonds, so a formally empty shell has one too.", "Energies are from the Fermi level, and states are counted down to −12 eV, or −17 for Zr 4d. A shell may have gaps between its marks, so its centre is a mean and needn't be a level. Weight in a distant band can pull a mark far out, and the centre too.", "Densities of states are of both spins, and are converged to about 5%, except beside narrow peaks and in dips. Those at the Fermi level are averaged over about 0.1 eV, so beside a steep edge they take in its tail.", "The rest of the states lies in shells that aren't named, such as most elements' outer s, or in no orbital, as between the atoms. Most metals' empty p shells aren't projected on, so their neighbours' counts and shares take in part of that weight.", "These states are calculated without spin–orbit coupling, which would split Pt 5d."], "structure": {"cell": {"a": 4.009, "c": 11.996}, "sites": [["Zr", "2g", 0, 0, 0.3275], ["Pt", "1c", 0.5, 0.5, 0], ["Pt", "2e", 0, 0.5, 0.5], ["Pt", "2h", 0.5, 0.5, 0.3343], ["Pt", "4i", 0, 0.5, 0.1681], ["Ag", "1a", 0, 0, 0]], "relaxed_in": "r²SCAN", "starting_structure": "a calculated one from the Alexandria database"}, "values": {"filled_shells": {"Zr 4d": {"electrons_per_atom": 2.9, "centre_eV": -3.71, "lower_mark_eV": -6.2, "upper_mark_eV": -1.0}, "Pt 5d": {"electrons_per_atom": 9.0, "centre_eV": -3.37, "lower_mark_eV": -5.7, "upper_mark_eV": -1.0}, "Ag 4d": {"electrons_per_atom": 9.8, "centre_eV": -4.26, "lower_mark_eV": -5.9, "upper_mark_eV": -1.9}}, "states_at_the_fermi_level_per_eV_per_atom": 0.7, "mean_states_per_eV_per_atom_in_ranges_from_the_fermi_level": {"−1.5 to 0 eV": 0.89, "−0.3 to 0 eV": 0.82, "0 to 0.3 eV": 0.56, "0 to 1.5 eV": 0.23}, "shares_at_the_fermi_level_percent": {"Pt 5d": 77, "Zr 4d": 7, "Ag 4d": 2, "the rest": 14}, "states_at_the_fermi_level_per_eV_per_atom_of_its_element": {"Zr 4d": 0.29, "Pt 5d": 0.71, "Ag 4d": 0.18}}, "ground_state": {"method": "r²SCAN", "program": "our DFT code", "energy_above_hull_meV_per_atom": 8, "magnetic_order": "none"}, "notes_on_the_results": {"notes": ["Within 1.5 eV of the Fermi level the density of states, per eV and atom and averaged over about 0.1 eV, is highest (1.28) at −1.40 eV. Within 1.5 eV of the Fermi level it is lowest (0.043) at +0.90 eV."]}, "run_times": {"this_property": ["Our DFT code, r²SCAN single point with density of states (12 atoms, 243 k-points, 1,536-point k-mesh for the density of states): 14 s on 16 vCPUs (AMD EPYC)."]}}